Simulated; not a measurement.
{"formula": "Cu2InAlS4", "space_group": "I-42m", "property": "doping limits", "method": {"name": "r²SCAN supercells of the charged native defects, at one k-point, corrected for their size, and set against HSE06's band edges", "program": "VASP 6.6.1, with our DFT code for the band edges and the permittivity, and pydefect 0.10.1 for the correction", "known_error": "Where two crystals' limits differed by 0.75 eV or more, the one with the lower value had reached the higher measured carrier density in 26 of 26 p-type pairs, mostly against three oxides, and 36 of 47 n-type ones, and in wide gaps the limits can be too hopeful by 0.7 eV or more."}, "notes": ["The limits are from vacancies of Cu, In, Al and S; interstitial Cu, In, Al and S; the antisites S on Cu, S on Al, S on In, Cu on S, Al on S, Al on Cu, In on S, In on Cu, Cu on Al, Cu on In and In on Al. Net charges are in brackets, with any spin. With its electrons paired, each is taken at its usual charges, or, if it has none, at growing charges of both signs, up to one that is too great for it, and beyond 4 only as far as its ions' full charges lead. Unpaired electrons are tried where one of those states has a level for them. A listed state needn't be the defect's stable one anywhere in the gap, and at a high charge may include carriers that the host traps beside it. The supercell has 48 atoms, and its images lie 10.1 Å apart. There, at one mean-value k-point, away from Γ, VASP relaxed 80 defect structures with PBEsol, and then, with r²SCAN, each defect's best at each charge that it held. A relaxation stops, often at its first step in the second functional, once it is predicted to gain under 4 meV more in the first or 8 meV in the second, and that gain is counted. One that runs out of steps may have up to 50 meV left. The size correction (after Kumagai and Oba) uses a static permittivity of 8.7 to 9.8 by axis.", "A limit is the Fermi level at which the first of these native defects costs nothing, and says nothing of whether a dopant dissolves or is shallow.", "The remaining notes are on the crystal's structure and ground state.", "r²SCAN puts Cu's and Ag's filled d levels too high, so such a compound's gap is typically 0.6 to 1.1 eV too narrow, and can close."], "values": {"host_band_gap_eV": 1.76, "p_type_limit_above_valence_band_eV": -0.2, "n_type_limit_below_conduction_band_eV": 0.24, "growth_for_these_limits": "the best for each doping"}, "structure": {"cell": {"a": 5.416, "c": 10.739}, "sites": [["Cu", "4d", 0, 0.5, 0.25], ["In", "2a", 0, 0, 0], ["Al", "2b", 0, 0, 0.5], ["S", "8i", 0.2325, 0.2325, 0.3689]], "relaxed_in": "r²SCAN", "starting_structure": "a calculated one from the Alexandria database"}, "ground_state": {"method": "r²SCAN", "program": "our DFT code", "energy_above_hull_meV_per_atom": 4, "magnetic_order": "none"}, "notes_on_the_results": {"notes": ["Aligned by the mean electrostatic potential, HSE06's valence-band top lies 0.76 eV below r²SCAN's, and its conduction-band bottom 0.09 eV above r²SCAN's, whose gap is 0.91 eV with the supercell's settings. The chemical potentials are bounded by the crystal's competing phases, calculated in our DFT code with r²SCAN at 0 K. Any lower form of its own formula is ignored. These energies put the crystal 4 meV per atom above its competing phases of other formulas, which is within the functional's error, so it is taken as level with them, which narrows the chemical potentials' range or fixes them.", "p-type limit: −0.20 eV, counted from the valence-band top into the gap, and so inside the band. Only with the Fermi level there would In on Cu (2+) cost nothing. By HSE06's edges that is too near the edge to tell whether p-type doping is hindered. This is with chemical potentials, counted from the elements at 0 K, of −0.59 eV for Cu, −1.86 eV for In, −3.19 eV for Al and −0.05 eV for S, in equilibrium with solid CuAlS₂ from the Materials Project, solid CuInS₂ from the Materials Project, solid Cu₂InS₃ from Alexandria and solid CuIn₅S₈ from the Materials Project. The limit depends on how stable solid Cu₂InS₃ really is, for which only a predicted structure was used.", "In that growth, with the Fermi level at the valence-band top, the formation energies, in the order in which the donors would pin it, are 0.41 eV for In on Cu (2+), 0.46 eV for Al on Cu (2+), 3.13 eV for interstitial Al (3+), 1.06 eV for interstitial Cu (+), 3.94 eV for In on S (3+), 3.95 eV for interstitial In (3+), 1.83 eV for S on Al (+), 1.85 eV for In on Cu (+, spin 1/2), 3.92 eV for interstitial In (2+, spin 1/2), 1.96 eV for S on Cu (+), 3.98 eV for interstitial Al (2+, spin 1/2), 4.01 eV for In on S (2+, spin 1/2), 2.04 eV for S on In (+), 2.15 eV for Al on Cu (+, spin 1/2), 7.92 eV for Al on S (3+), 3.24 eV for Cu on S (+), 4.27 eV for In on S (+), 4.35 eV for interstitial In (+) and 6.01 eV for Al on S (+). Where a defect costs more at a greater charge, by these energies it never takes that charge with the Fermi level in the gap. In on Cu (2+) has 4 S at 2.48 Å, where Cu had 4 S at 2.31 Å.", "n-type limit: 0.24 eV, counted from the conduction-band bottom into the gap. With the Fermi level there, the Cu vacancy (−) costs nothing. By HSE06's edges that is too near the edge to tell whether n-type doping is hindered. This is with chemical potentials, counted from the elements at 0 K, of 0.00 eV for Cu, −0.25 eV for In, −1.57 eV for Al and −1.16 eV for S, in equilibrium with elemental Cu, solid CuAlS₂ from the Materials Project, solid CuInS₂ from the Materials Project and solid InS from the Materials Project.", "In that growth, with the Fermi level at the conduction-band bottom, the formation energies, in the order in which the acceptors would pin it, are −0.24 eV for the Cu vacancy (−), 0.11 eV for Cu on Al (2−), 0.14 eV for Cu on In (2−), 0.30 eV for Cu on Al (−, spin 1/2), 0.41 eV for Cu on In (−, spin 1/2), 1.42 eV for the Al vacancy (3−), 1.46 eV for the In vacancy (3−), 1.39 eV for the Al vacancy (2−, spin 1/2), 2.21 eV for the In vacancy (2−, spin 1/2), 3.46 eV for Cu on S (3−), 2.85 eV for the S vacancy (2−), 2.99 eV for Cu on S (2−, spin 1/2), 3.27 eV for interstitial S (2−), 5.54 eV for Al on S (3−), 5.01 eV for Al on S (2−, spin 1/2), 2.65 eV for Cu on S (−), 2.78 eV for In on S (−), 4.33 eV for Al on S (−) and 4.47 eV for interstitial S (−, spin 1/2). Where a defect costs more at a greater charge, by these energies it never takes that charge with the Fermi level in the gap. For In on S (3−) there is only a rough estimate from PBEsol, by which it would pin the Fermi level later. Around the Cu vacancy (−), its 4 nearest S (at first 2.31 Å away) move about 0.05 Å inwards.", "The S vacancy (2+), the S vacancy (+), S on Cu (3+), S on Cu (2+), S on Al (3+), S on Al (2+), S on In (3+), S on In (2+), Cu on S (3+), Cu on S (2+), Al on S (5+), Al on S (2+), Al on S (4+), In on S (5+) and In on S (4+) are left out, since each doesn't hold that charge here, and takes electrons from the valence band or from distant atoms. The S vacancy (−), Cu on S (4−), In on S (2−), In on S (4−), In on Al (2−) and In on Al (−) are left out, since each doesn't hold that charge here, and gives electrons to the conduction band or to distant atoms. Whether a defect holds a charge was tested only in PBEsol or r²SCAN, so a state that is left out might be held with the Fermi level between r²SCAN's band edge and HSE06's. The p-type limit lies beyond r²SCAN's own band edge, so such a state could pin the Fermi level sooner. A hole or an electron in a wide orbital that is made of a band's own states is taken to move with that band's edge from r²SCAN to HSE06. The formation energies above include that change, which is 1.53 eV for Al on S (3+), 0.09 eV for Al on Cu (+, spin 1/2), 0.17 eV for the S vacancy (2−), 0.76 eV for the In vacancy (2−, spin 1/2) and 0.76 eV for interstitial S (−, spin 1/2)."]}, "run_times": {"this_property": ["Our DFT code, r²SCAN single point (8 atoms, 75 k-points): 8 s on 4 vCPUs (AMD EPYC).", "Our DFT code, HSE06 single point with band energies (8 atoms, 5×5×5 k-mesh, bands at 1 k-point): 44 s on 16 vCPUs (AMD EPYC).", "Our DFT code, r²SCAN single point with band energies (8 atoms, 147 k-points, bands at 4 k-points): 9 s on 4 vCPUs (AMD EPYC).", "Our DFT code, r²SCAN DFPT Γ-point phonons, permittivity and Born charges with their ground state (8 atoms, 147 k-points, 9×9×9 k-mesh for the density and further k-points of its own for the field's response): 49 s on 16 vCPUs (AMD EPYC).", "pydefect, finite-size charge corrections, 120 runs: 1 to 4 s each on 4 vCPUs, summing to 4.4 min.", "Its runs, timed or not, include those on the perfect crystal, and any on an element, but not those behind its hull of competing phases."]}}